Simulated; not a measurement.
{"formula": "PN2H", "space_group": "P2_12_12_1", "property": "surface energy and band edges", "of": {"face": "(0 1 0)", "termination": "H, with N at 0.15 Å and N at 0.71 Å beneath it as cut"}, "method": {"name": "r²SCAN on a slab, with HSE06 for the band edges that are marked so", "program": "dft", "known_error": "In our tests on ten faces, ionisation energies were on average 0.4 eV off in HSE06 and 0.8 in r²SCAN, and up to 1.1 and 1.7 too low (MgO), and seven faces' affinities 0.3 and 0.4 eV off on average, and up to 0.9 and 1.2; the surface energy is untested."}, "notes": ["The band edges are the crystal's own, and leave out the face's states in the gap.", "The cut isn't flat, but goes round some atoms.", "The cut breaks 6.1 P–N (1.66 Å) bonds per nm², for the two new faces together.", "The slab is bare and stoichiometric. A learned potential (PET-OMat) chose its cut and starting positions, from which r²SCAN relaxed it, with its middle held. A reconstruction may have been missed.", "The remaining notes are on the crystal's structure and ground state.", "The gap in r²SCAN is typically 20 to 30% too narrow, by our tests."], "caution": "Some of these results are doubtful; see the notes after them.", "structure": {"cell": {"a": 4.682, "b": 4.697, "c": 7.045}, "sites": [["P", "4a", 0.0191, 0.2395, 0.3849], ["N", "4a", 0.1473, 0.4827, 0.2359], ["N", "4a", 0.2134, 0.8986, 0.9894], ["H", "4a", 0.1467, 0.5492, 0.6944]], "relaxed_in": "r²SCAN", "starting_structure": "a calculated one from the Materials Project", "slab": {"atoms": 80, "thickness_A": 23.5, "surface_cell": {"a": 4.68, "b": 7.05, "gamma": 90.0}}}, "values": {"surface_energy_J_per_m2": 1.55, "ionisation_energy_eV": 7.6, "electron_affinity_eV": 2.2, "ionisation_energy_hse06_eV": 8.25, "electron_affinity_hse06_eV": 1.99, "gap_at_face_eV": 3.31, "filled_surface_states_above_valence_top_eV": 1.04, "empty_surface_states_below_conduction_bottom_eV": 1.06, "tensile_surface_stress_averaged_over_directions_N_per_m": -0.4, "outer_atoms_move_out_from_slab_middle_A": {"H": 0.55}}, "ground_state": {"method": "r²SCAN", "program": "dft", "energy_above_hull_meV_per_atom": 0, "magnetic_order": "none"}, "notes_on_the_results": {"notes": ["The face's states suggest that broken P–N bonds are left dangling, and a face that rebonds can have a far lower energy and other band edges.", "Another cut of this face gives 1.58 J/m²."]}, "run_times": {"this_property": ["The learned potential PET-OMat, first guess at the structure, which DFT may not use (16 atoms): 10 s on 4 vCPUs (AMD EPYC).", "The learned potential PET-OMat, screening and relaxations of candidate slabs, 3 runs (at most 128 atoms): from 3.5 min (1 face) to 20 min (12 faces) on 16 vCPUs (AMD EPYC), summing to 29 min.", "r²SCAN relaxation in a fixed cell, 10 runs (cell with vacuum): from 14 s (32 atoms, 16 k-points, 8 steps) to 37 s (80 atoms, 12 k-points, 9 steps) on 16 vCPUs (AMD EPYC), summing to 3.9 min.", "r²SCAN single point, 9 runs (cell with vacuum): from 9 s (32 atoms, 25 k-points) to 19 s (80 atoms, 15 k-points) on 16 vCPUs (AMD EPYC), summing to 2.0 min.", "r²SCAN single point, 9 runs: from 9 s (16 atoms, 90 k-points) to 22 s (48 atoms, 6 k-points, cell with vacuum) on 4 vCPUs (AMD EPYC), summing to 2.2 min.", "r²SCAN single point with band energies, 5 runs (cell with vacuum): from 27 s (48 atoms, 25 k-points, bands at 28 k-points) to 45 s (80 atoms, 15 k-points, bands at 22 k-points) on 16 vCPUs (AMD EPYC), summing to 3.0 min.", "r²SCAN single point with band energies, 2 runs (16 atoms, bands at 1 k-point): 6 s (32 k-points) and 6 s (75 k-points) on 4 vCPUs (AMD EPYC).", "HSE06 single point with band energies (16 atoms, 32 k-points, bands at 1 k-point): 6 s on 16 vCPUs (AMD EPYC).", "HSE06 single point, 5 runs (cell with vacuum): from 17 s (32 atoms, 9 k-points) to 33 s (48 atoms, 6 k-points) on 16 vCPUs (AMD EPYC), summing to 2.2 min.", "Together these used 11 vCPU-hours.", "These runs were for 5 cuts of its faces together."]}}